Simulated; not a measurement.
{"formula": "ZnTe", "space_group": "F-43m", "property": "a dopant's or impurity's charge states, levels and formation energy", "of": {"defect": "Sb on Te's site"}, "series": ["Guests on Te's site in ZnTe (F-43m)", "Sb on Te's site in different crystals"], "results": {"r²SCAN+rVV10": {"method": {"name": "r²SCAN+rVV10 supercell at one k-point, searched from several starting structures in PBEsol, corrected for its size, and set against HSE06's band edges", "program": "VASP 6.6.1 for the supercells and the alignment of the band edges, and our DFT code for the host's permittivities, gap in HSE06 and competing phases, with our own scripts for the search, the relaxations and the size correction", "known_error": "As it's run here, 23 levels of single acceptors were 0.20 eV from measured ones on average, or 48% of their mean depth, and mostly too deep. It gave no value for 1 more, which may be the harder ones. The tests of the method as it's run here weren't blind: the calculation, and our rules for which values count, were refined after results on those cases had been seen, though nothing was fitted to them. With earlier builds and no larger supercell, a blind test missed our pass mark on 15 acceptors, whose depths were 0.20 eV from measured ones on average (75% of the mean depth), and mostly too large. Localised holes have come out as much as 0.8 eV too deep, which for Zn in Ga₂O₃ was 108% of the measured depth. Formation energies were checked only for 8 interstitial 3d metals in Si, and were 0.43 eV (16%) from measured ones on average, and mostly too low.", "formation_energies": "They are VASP's, all shifted by under 0.01 eV, which is our DFT code's difference from it on single points at a charge of −1, each with its own elements. That is because VASP's PAW files here are lighter."}, "values": {"host_band_gap_in_HSE06_eV": 2.32, "stable_charges": [0, -1], "further_charges_may_be_stable": true, "transition_levels": [{"charges": "0/-1", "above_valence_band_eV": null, "below_conduction_band_eV": null}], "formation_energy_with_fermi_level_at_valence_band_top_eV": {"0": null, "-1": 1.3}, "formation_energy_with_fermi_level_in_mid_gap_eV": 0.14, "growth_for_these_energies": {"favours_the_defect": "most", "chemical_potentials_from_elements_at_0_K_eV": {"Sb": 0.0, "Te": -0.96}, "in_equilibrium_with": ["solid ZnSb from the Materials Project"]}, "unpaired_electrons": {"0": 1, "-1": 0}}, "bader_charges": {"method": "Bader's partition of r²SCAN+rVV10's density in our DFT code, on VASP's structures and spins, in units of e. They are usually much smaller than formal charges.", "by_the_cell's_charge": {"−1": {"guest": -0.49, "atom_that_it_replaces": -0.6, "nearest_neighbours": [{"element": "Zn", "count": 4, "mean_charge": 0.49, "in_the_perfect_crystal": 0.6}]}}}, "second_code": {"method": "Our DFT code repeated the stable states in r²SCAN+rVV10 as single points on VASP's structures and spins, with its own PAW files and its own energies of the elements. It then searched each for a lower electronic state, with the spin free and the atoms held. The structures, the band edges, any change in a larger supercell and any hydrogen-like estimate are taken from the first calculation, so those aren't checked. For a localised carrier only the closed shell at its structure was repeated, since its energy is taken from that.", "formation_energy_from_the_elements_in_mid_gap": {"VASP_eV": 1.1, "dft_eV": 1.1, "difference_as_percent": 0.0}, "search_by_charge": {"−1": "It found no state more than 0.05 eV lower."}}}, "HSE06": {"method": {"name": "HSE06 supercell at one k-point, with the atoms relaxed from where r²SCAN+rVV10 left them after a search in PBEsol, and corrected for its size", "program": "Our DFT code, after the semilocal runs in VASP 6.6.1, with our own scripts for the search, the relaxations and the size correction", "known_error": "As it's run here, 22 levels of single acceptors were 0.12 eV from measured ones on average, or 29% of their mean depth. It gave no value for 2 more, which may be the harder ones. The tests of the method as it's run here weren't blind: the calculation, and our rules for which values count, were refined after results on those cases had been seen, though nothing was fitted to them. It usually binds a localised hole less deeply than the study in r²SCAN does."}, "values": {"host_band_gap_eV": 2.32, "stable_charges": [0, -1], "further_charges_may_be_stable": true, "transition_levels": [{"charges": "0/-1", "above_valence_band_eV": 0.46, "below_conduction_band_eV": 1.86}]}}, "DD-RSH-CAM": {"method": {"name": "DD-RSH-CAM supercell at one k-point, with the atoms relaxed from where r²SCAN+rVV10 left them after a search in PBEsol, and corrected for its size", "program": "Our DFT code, after the semilocal runs in VASP 6.6.1, with our own scripts for the search, the relaxations and the size correction", "known_error": "As it's run here, 20 levels of single acceptors were 0.53 eV from measured ones on average, or 122% of their mean depth, and mostly too deep. We count that as a miss. It gave no value for 4 more, which may be the harder ones. The tests of the method as it's run here weren't blind: the calculation, and our rules for which values count, were refined after results on those cases had been seen, though nothing was fitted to them. Localised holes have come out over 1 eV too deep, which for Li in MgO is over 150% of the measured depth."}, "values": {"host_band_gap_eV": 2.81, "stable_charges": [1, 0, -1], "further_charges_may_be_stable": true, "transition_levels": [{"charges": "+1/0", "above_valence_band_eV": 0.05, "below_conduction_band_eV": 2.75}, {"charges": "0/-1", "above_valence_band_eV": 0.65, "below_conduction_band_eV": 2.16}]}}}, "formation_energy_from_the_elements_in_mid_gap": {"about": "The guest comes from its element at 0 K, and any atom that it replaces returns to its own, so no compound limits their chemical potentials. The Fermi level is in the middle of HSE06's gap, and each method has its own lowest charge there. The elements have r²SCAN's structures and magnetic orders in each method, but for weak moments and moves worth under 0.05 eV, and any change that r²SCAN found in a larger supercell is added in each. Unless it's noted otherwise, the r²SCAN and rev-vdW-DF2 values are VASP's, shifted by our DFT code's difference from it on single points in r²SCAN. The HSE06 value comes from the same code and supercells as its levels, with no dispersion forces. The rev-vdW-DF2 value comes from single points in VASP on r²SCAN's structures and spins, at each charge within 0.5 eV of the lowest in r²SCAN. HSE06's and rev-vdW-DF2's formation energies haven't been checked against measurements.", "r²SCAN+rVV10": {"program": "VASP, shifted towards our DFT code", "charge": -1, "energy_eV": 1.1}, "HSE06": {"program": "our DFT code", "charge": -1, "energy_eV": 1.2, "by_charge_with_fermi_level_at_valence_band_top_eV": {"0": 1.9, "−1": 2.36}}, "rev-vdW-DF2": {"program": "VASP, shifted towards our DFT code", "charge": -1, "energy_eV": 0.98}, "agreement": {"on_the_sign": "they agree", "spread_eV": 0.22, "spread_as_percent_of_the_mean_size": 20}}, "explaining_quantities": {"about": "These are for the first supercell, and the charges that came out stable, except those whose energy is only an estimate. Each functional relaxes from the last one's structure, and stops once it's predicted to gain under 8 meV more (16 in r²SCAN, after its first step), so distances may be a few hundredths of an Å off its own minimum, or still the last one's. One k-point can split bonds that should be equal, by as much as 6% for a soft centre in a narrow gap, and so a splitting of that size doesn't show a real distortion. A guest's move off its site may be false too. Orbitals are Kohn–Sham ones at the supercell's one k-point, which misses the band edges, and count from that functional's own valence-band top with no correction for the cell's charge, so they aren't transition levels. The nearest atoms needn't all be bonded.", "host_band_edges_on_r²SCAN+rVV10's_structure_with_the_mean_potentials_aligned": {"r²SCAN+rVV10": {"valence_band_top_eV": 0.0, "conduction_band_bottom_eV": 1.84}, "HSE06": {"valence_band_top_eV": -0.28, "conduction_band_bottom_eV": 2.05}}, "host_static_permittivity_in_r²SCAN_principal_values": [10.3, 10.3, 10.3], "r²SCAN+rVV10": {"moments_and_shares": "within VASP's atomic spheres", "nearest_atoms_of_the_replaced_atom_Å": {"Zn": [2.63, 2.63, 2.64, 2.64]}, "by_charge": {"0": {"is_settled": false, "nearest_atoms_Å": {"Zn": [2.53, 2.53, 2.64, 2.82]}, "guest_off_its_site_Å": 0.08, "largest_move_of_a_host_atom_Å": 0.13, "percent_of_the_trapped_carrier_on_the_guest": 30}, "-1": {"no_atom_moved_in_this_functional": true, "nearest_atoms_Å": {"Zn": [2.54, 2.54, 2.54, 2.54]}, "guest_off_its_site_Å": 0.02, "largest_move_of_a_host_atom_Å": 0.11, "the_cell's_moment_μB": 0, "highest_filled_orbital": {"eV": 0.17, "percent_on_the_guest": 14}, "lowest_empty_orbital": {"eV": 2.6, "percent_on_the_guest": 0}}}}, "HSE06": {"moments_and_shares": "Hirshfeld's and Voronoi's, in our DFT code", "nearest_atoms_of_the_replaced_atom_Å": {"Zn": [2.63, 2.63, 2.64, 2.64]}, "by_charge": {"0": {"nearest_atoms_Å": {"Zn": [2.56, 2.56, 2.64, 2.64]}, "guest_off_its_site_Å": 0.05, "largest_move_of_a_host_atom_Å": 0.09, "the_cell's_moment_μB": 1, "moment_on_the_guest_μB": 0.33, "highest_filled_orbital": {"eV": -0.03, "percent_on_the_guest": 9}, "lowest_empty_orbital": {"eV": 0.54, "percent_on_the_guest": 27}}, "-1": {"no_atom_moved_in_this_functional": true, "nearest_atoms_Å": {"Zn": [2.54, 2.54, 2.54, 2.54]}, "guest_off_its_site_Å": 0.02, "largest_move_of_a_host_atom_Å": 0.11, "the_cell's_moment_μB": 0, "highest_filled_orbital": {"eV": 0.15, "percent_on_the_guest": 17}, "lowest_empty_orbital": {"eV": 3.15, "percent_on_the_guest": 0}}}}, "DD-RSH-CAM": {"moments_and_shares": "Hirshfeld's and Voronoi's, in our DFT code", "nearest_atoms_of_the_replaced_atom_Å": {"Zn": [2.63, 2.63, 2.64, 2.64]}, "by_charge": {"+1": {"nearest_atoms_Å": {"Zn": [2.62, 2.68, 2.77, 2.77]}, "guest_off_its_site_Å": 0.07, "largest_move_of_a_host_atom_Å": 0.13, "the_cell's_moment_μB": 2, "moment_on_the_guest_μB": 0.79, "highest_filled_orbital": {"eV": -0.1, "percent_on_the_guest": 6}, "lowest_empty_orbital": {"eV": 0.58, "percent_on_the_guest": 35}}, "0": {"nearest_atoms_Å": {"Zn": [2.57, 2.57, 2.66, 2.66]}, "guest_off_its_site_Å": 0.06, "largest_move_of_a_host_atom_Å": 0.09, "the_cell's_moment_μB": 1, "moment_on_the_guest_μB": 0.36, "highest_filled_orbital": {"eV": -0.02, "percent_on_the_guest": 10}, "lowest_empty_orbital": {"eV": 0.85, "percent_on_the_guest": 30}}, "-1": {"no_atom_moved_in_this_functional": true, "nearest_atoms_Å": {"Zn": [2.54, 2.54, 2.54, 2.54]}, "guest_off_its_site_Å": 0.02, "largest_move_of_a_host_atom_Å": 0.11, "the_cell's_moment_μB": 0, "highest_filled_orbital": {"eV": 0.2, "percent_on_the_guest": 21}, "lowest_empty_orbital": {"eV": 3.55, "percent_on_the_guest": 0}}}}}, "structure": {"host": {"relaxed_in": "r²SCAN+rVV10", "relaxed_by": "our DFT code", "cell": {"a": 6.081}, "sites": [["Zn", "4a", 0, 0, 0], ["Te", "4c", 0.25, 0.25, 0.25]], "starting_structure": "a measured one from the Crystallography Open Database"}, "defect_in_r²SCAN+rVV10": {"supercell_vectors_Å": [[9.122, 0.0, -9.122], [0.0, 9.122, -9.122], [9.122, 9.122, 0.0]], "the_16_nearest_atoms_from_the_guest_by_charge_Å": {"0, not settled": [["Zn", 1.43, -1.42, 1.53], ["Zn", -1.52, -1.42, -1.45], ["Zn", 1.43, 1.69, -1.44], ["Zn", -1.59, 1.71, 1.59], ["Te", 2.96, 0.08, -2.97], ["Te", 3.0, -2.98, 0.05], ["Te", -0.05, -2.98, -3.02], ["Te", 3.0, 0.04, 3.07], ["Te", -3.09, -2.99, 0.02], ["Te", -0.02, -2.99, 3.09], ["Te", -3.07, 0.04, -3.01], ["Te", -3.05, 0.05, 3.04], ["Te", 3.02, 3.13, 0.04], ["Te", -0.05, 3.13, -3.03], ["Te", 0.0, 3.12, 3.08], ["Te", -3.09, 3.12, -0.01]], "-1": [["Zn", 1.47, 1.46, -1.47], ["Zn", -1.46, -1.48, -1.46], ["Zn", 1.46, -1.48, 1.46], ["Zn", -1.48, 1.45, 1.47], ["Te", -0.03, 3.02, 3.03], ["Te", 3.03, 3.02, -0.02], ["Te", 3.03, -0.04, 3.03], ["Te", 0.01, 3.02, -3.04], ["Te", -3.05, 3.02, 0.01], ["Te", -3.04, -0.04, -3.04], ["Te", 3.04, -0.01, -3.05], ["Te", 3.04, -3.06, 0.0], ["Te", 0.01, -3.06, 3.04], ["Te", -3.05, -0.01, 3.04], ["Te", -0.02, -3.06, -3.04], ["Te", -3.04, -3.06, -0.01]]}}}, "notes": {"on all the methods": ["Charges from +1 to −1 were calculated, in a supercell of 54 atoms whose images lie 12.9 Å apart. There, at one mean-value k-point, away from Γ, VASP relaxed 21 defect structures with PBEsol, and then, with r²SCAN+rVV10, the best at each charge that the defect held. A relaxation stops, often at its first step in the second functional, once it is predicted to gain under 4 meV more in the first or 8 meV in the second (16 after its first step), and that gain is counted. One that runs out of steps may have up to 50 meV left. The size correction (after Kumagai and Oba) uses a static permittivity of 10.3. Of the structures in PBEsol, 12 began from random distortions, at charges of +1, 0 and −1. Where PBEsol left other forms near the best there, the lowest few were relaxed in r²SCAN+rVV10 too. That stage found no clearly lower state that is counted.", "Only the nearest neighbours are listed, so longer bonds may be left out.", "Every value leaves out spin–orbit coupling, which in r²SCAN+rVV10 narrows the host's gap by 0.27 eV (15%).", "The host was relaxed with its symmetry kept. On a coarser k-mesh that both codes took, VASP's gap with the supercell's PAW files differs from our DFT code's in HSE06 by −0.140 eV (−6.0%), and in DD-RSH-CAM by −0.109 eV (−3.9%). The conduction-band bottom is set by our DFT code's gap, so depths below it from VASP's cells would change by as much against VASP's own.", "DD-RSH-CAM's share of exact exchange comes from the electronic permittivity in r²SCAN, and wasn't made self-consistent. Fitted to the screening in the random-phase approximation on r²SCAN's bands, its inverse range is 1.19 Å⁻¹.", "The search can still miss a lower structure. In 91 settled defects of a random sample, twelve further random starting structures at each charge that they held lowered the least energy at some Fermi level by over 0.1 eV in 11, in r²SCAN's first supercell. The median of those falls was 0.4 eV (17% of the gap), and the largest 1.9 eV. Counting unstable charges too, 27 of 424 states fell by over 0.1 eV. This record's values include no such further random structures.", "To scale any error here, 0.1 eV is 4.3% of this crystal's gap in HSE06. The tests and other runs of ours that the methods' notes cite mostly used earlier builds of the programs."], "on r²SCAN+rVV10": ["Aligned by the mean electrostatic potential, HSE06's valence-band top lies 0.28 eV below r²SCAN+rVV10's, and its conduction-band bottom 0.21 eV above r²SCAN+rVV10's, whose gap is 1.84 eV with the supercell's settings. Unless it is said below, a deep level stays put while those edges move, so its depth changes by that edge's shift.", "With r²SCAN+rVV10, VASP also ran the states that are stable or nearly so in a larger supercell, of 128 atoms whose images lie 17.2 Å apart, but at a charge of 0, a carrier that was held in the first cell didn't stay localised there by our test, which can be too strict. So they all keep the first cell's energies, of which that state's is less sure than usual. In the larger cell the trapped hole kept 23% of its orbital on its leading atom, against 30% in the first. So it isn't settled that the hole traps itself, and its trapped structure may come from the first cell's small size.", "It isn't known whether the defect can turn positive.", "At a charge of −1, it has 4 Zn at 2.54 Å, where Te had 4 Zn at 2.63 Å. At a charge of 0 the defect has the localised hole. 30% of its orbital is on one Sb, with 21% in all on two Te and 9% on one Zn, up to 4.3 Å away. The Sb's 4 bonds to Zn, of 2.54 Å, change by between −0.01 and +0.28 Å.", "The following capture's numbers are only for information, and aren't settled, since the energy of one of its two charges isn't. At a charge of 0 the defect can capture an electron from the conduction-band bottom, which frees 1.80 eV. The atoms then move, by 3.2 amu^½ Å in mass-weighted distance, and give 0.45 eV to phonons, so the emission peaks at 1.35 eV. Of that relaxation, 0.07 eV is the correction for the cell's size, mostly for the ions' polarisation beyond it. The motion and its forces are only those within the cell. By the forces that set off that motion, the phonons' mean energy is 20 meV, and so the Huang–Rhys factor is 22. That makes the band 0.22 eV wide at half its height in the cold, and 0.37 eV at 300 K. The two states' parabolas cross 1.0 eV up, which is the classical barrier to capture without light. Any error in HSE06's gap passes into these energies.", "These further numbers aren't settled. A state at a charge of +1 isn't counted, since this method can't put a further, loosely held hole on the same footing as the trapped first one. If it is counted, then by r²SCAN+rVV10's own states, at +1, 0 and −1, without the trapped one, (+1/0) lies 0.01 eV above the valence-band top. A carrier in a wide orbital is counted from its band edge there, and moves with it from r²SCAN to HSE06. The energy of so spread a hole depends on the cell. At its one k-point, the perfect crystal's highest filled level lies 0.08 eV below the valence-band top.", "At a charge of 0 the hole was trapped only in the first supercell, so it may be shallow, and that charge's energy and levels aren't settled.", "These numbers aren't settled, and are only for information. With the Fermi level at the valence-band top, the formation energy came out at 0.78 eV at a charge of 0. A localised carrier's energy is from an orbital of the distorted cell without it, and moves with its band edge from r²SCAN to HSE06. Counted from the valence-band top, the runs put the level (0/−1) at 0.53 eV.", "With the Fermi level less than 1.02 eV below the conduction-band bottom its energy is below zero, so it would form until it had pushed the Fermi level back.", "The chemical potentials rest on energies at 0 K in r²SCAN+rVV10, by our DFT code, of the elements, the host and any competing phases, each relaxed within its symmetry and searched for lower magnetic states in small cells. Those phases were picked from lists of known and predicted crystals by earlier calculations and learned potentials' estimates, so one may have been missed. Unmeasured cells that seem to be only the host with a little of the guest weren't counted.", "The formation energy depends only on the difference between the two chemical potentials, and other pairs may give the same."], "on HSE06": ["Our DFT code then relaxed the perfect cell and five of the defect's structures in HSE06, on the same lattice but without dispersion forces. The perfect cell's atoms hardly moved. The valence-band top is the perfect cell's highest level, moved by HSE06's step from its k-point to the true top, and the gap of 2.3 eV is HSE06's by our DFT code.", "At each structure's end our DFT code searched for a lower electronic state, with the net spin free. The atoms were held in that search, so it can miss a state that is lower only once they have moved. For the states that count it found none more than 0.03 eV lower.", "With r²SCAN+rVV10, VASP also ran the states that are stable or nearly so in a larger supercell, of 128 atoms whose images lie 17.2 Å apart, but at a charge of 0, a carrier that was held in the first cell didn't stay localised there by our test, which can be too strict. So they all keep the first cell's energies, of which that state's is less sure than usual.", "No positive state was found to be stable in the gap (but no starting structure put a second hole into the first one's distortion).", "Counting from the valence-band top, the study from r²SCAN+rVV10's energies, in the same gap, has (0/−1) at 0.52 eV. That study's energy at a charge of 0 isn't plain r²SCAN's, whose self-interaction tends to spread a carrier. The trapped hole's energy is taken from its orbital, as calculated in the same structure without that carrier. Not all of that study's levels are settled.", "At a charge of −1, it has 4 Zn at 2.54 Å, where Te had 4 Zn at 2.63 Å. At a charge of 0, with one unpaired electron and 32% of the atoms' spin on one Sb, it has 4 Zn at 2.56 to 2.64 Å, where Te had 4 Zn at 2.63 Å.", "The defect's own relaxation in HSE06 gained 0.05 eV at +1, 0.03 eV at 0 and 0.00 eV at −1. With self-interaction taken out, the study in r²SCAN traps a hole 0.52 eV from the valence-band top, at a charge of 0. Methods can differ by half an eV or more on such a carrier, even on one structure.", "Of that relaxation, 0.06 eV is the correction for the cell's size, mostly for the ions' polarisation beyond it. The motion and its forces are only those within the cell. By the forces that set off that motion, the phonons' mean energy is 22 meV, and so the Huang–Rhys factor is 9.6. That makes the band 0.16 eV wide at half its height in the cold, and 0.25 eV at 300 K. The two states' parabolas cross 3.3 eV up, which is the classical barrier to capture without light. Any error in HSE06's gap passes into these energies. Stiff modes rule the phonons' mean energy, so the Huang–Rhys factor is a lower bound. This hybrid's light, as it's calculated here, wasn't checked against measurement. In r²SCAN+rVV10 a carrier at a charge of 0 didn't stay localised in the larger supercell. The hybrid wasn't run there, so the first cell's small size may be what holds its own, and this capture's numbers are less sure.", "These further numbers aren't settled. Another state at a charge of +1 isn't counted, since a carrier is held only weakly or loosely, and a distortion that wasn't calculated might trap it. If it is counted, then by HSE06's own states, at +1, 0 and −1, the uncounted state at a charge of +1 misses being stable by 0.01 eV."], "on DD-RSH-CAM": ["Our DFT code then relaxed the perfect cell and five of the defect's structures in DD-RSH-CAM, on the same lattice but without dispersion forces. The perfect cell's atoms hardly moved. The valence-band top is the perfect cell's highest level, moved by DD-RSH-CAM's step from its k-point to the true top, and the gap of 2.8 eV is DD-RSH-CAM's by our DFT code. DD-RSH-CAM's share of exact exchange falls from 100% at short range to 13% at long range, which is the inverse of the crystal's electronic permittivity, and is half way between at 0.4 Å.", "At each structure's end our DFT code searched for a lower electronic state, with the net spin free. The atoms were held in that search, so it can miss a state that is lower only once they have moved. At a charge of +1 that search, which begins afresh, ended 0.05 eV higher, so it says little of the state that counts.", "With r²SCAN+rVV10, VASP also ran the states that are stable or nearly so in a larger supercell, of 128 atoms whose images lie 17.2 Å apart, but at a charge of 0, a carrier that was held in the first cell didn't stay localised there by our test, which can be too strict. So they all keep the first cell's energies, of which that state's is less sure than usual.", "Counting from the valence-band top, the study from r²SCAN+rVV10's energies, in HSE06's gap of 2.3 eV, has (0/−1) at 0.52 eV. That puts (0/−1) 1.80 eV below HSE06's conduction-band bottom. That study's energy at a charge of 0 isn't plain r²SCAN's, whose self-interaction tends to spread a carrier. The trapped hole's energy is taken from its orbital, as calculated in the same structure without that carrier. Not all of that study's levels are settled.", "At a charge of −1, it has 4 Zn at 2.54 Å, where Te had 4 Zn at 2.63 Å. At a charge of 0, with one unpaired electron and 36% of the atoms' spin on one Sb, it has 4 Zn at 2.57 to 2.66 Å, where Te had 4 Zn at 2.63 Å. At a charge of +1, with two unpaired electrons and 40% of the atoms' spin on one Sb, it has 4 Zn at 2.62 to 2.77 Å, where Te had 4 Zn at 2.63 Å.", "The defect's own relaxation in DD-RSH-CAM gained 0.08 eV at +1, 0.04 eV at 0 and 0.00 eV at −1. With self-interaction taken out, the study in r²SCAN traps a hole 0.52 eV from the valence-band top, at a charge of 0. Methods can differ by half an eV or more on such a carrier, even on one structure.", "Of that relaxation, 0.07 eV is the correction for the cell's size, mostly for the ions' polarisation beyond it. The motion and its forces are only those within the cell. By the forces that set off that motion, the phonons' mean energy is 22 meV, and so the Huang–Rhys factor is 11. That makes the band 0.17 eV wide at half its height in the cold, and 0.27 eV at 300 K. The two states' parabolas cross 3.8 eV up, which is the classical barrier to capture without light. Any error in DD-RSH-CAM's gap passes into these energies. Stiff modes rule the phonons' mean energy, so the Huang–Rhys factor is a lower bound. This hybrid's light, as it's calculated here, wasn't checked against measurement. In r²SCAN+rVV10 a carrier at a charge of 0 didn't stay localised in the larger supercell. The hybrid wasn't run there, so the first cell's small size may be what holds its own, and this capture's numbers are less sure.", "No starting structure put a second hole into the first one's distortion, so a state with two may lie lower than any here, which would deepen its level or add one.", "The level (+1/0) lies so near the valence-band top that the charge +1 may not be stable."]}, "run_times": ["HSE06 single point, with a search for lower states, in our DFT code, 2 runs (54 atoms): 141 to 269 s each on 8 vCPUs (AMD EPYC, Intel Xeon).", "HSE06 relaxation, with a search for lower states, in our DFT code, 6 runs (54 atoms): 138 to 876 s each on 8 vCPUs (AMD EPYC, Intel Xeon).", "HSE06 band edges of the host in our DFT code (2 atoms): 6 s on 16 vCPUs (AMD EPYC).", "DD-RSH-CAM single point, with a search for lower states, in our DFT code, 2 runs (54 atoms): 117 to 371 s each on 8 vCPUs (AMD EPYC).", "DD-RSH-CAM relaxation, with a search for lower states, in our DFT code, 6 runs (54 atoms): 108 to 1,839 s each on 8 vCPUs (AMD EPYC, Intel Xeon).", "DD-RSH-CAM band edges of the host in our DFT code (2 atoms): 7 s on 16 vCPUs (AMD EPYC).", "HSE06 single point of a reference in our DFT code, 2 runs (2 to 3 atoms): 18 to 22 s each on 8 vCPUs (AMD EPYC).", "r²SCAN+rVV10 single point, with a search for lower states, in our DFT code, 3 runs (54 atoms): 39 to 56 s each on 8 vCPUs (AMD EPYC).", "r²SCAN+rVV10 single point of a reference in our DFT code, 2 runs (2 to 3 atoms): 5 to 9 s each on 8 vCPUs (Intel Xeon)."]}